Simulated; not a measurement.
{"formula": "AuO", "space_group": "C2/c", "property": "surface energy and work function", "of": {"face": "(1 0 0)", "termination": "half a plane of Au, with O at 1.98 Å beneath it as cut"}, "method": {"name": "r²SCAN on a slab", "program": "dft", "known_error": "In our r²SCAN tests, work functions were 0.2 eV too low on average and up to 0.7 (37 faces of 16 crystals), and five elements' mean surface energies within 21% of measurement; compounds' are untested."}, "notes": ["The surface stress is rough: in our test on one face of a metal, it went from 0.8 to 1.9 N/m with the mesh and the thickness.", "The cut leaves half of one plane on each side, and a face that ends in a whole plane can have very different values.", "The cut breaks 9.3 Au–Au (2.80 Å) and 9.3 Au–O (2.02 Å) bonds per nm², for the two new faces together.", "The slab is bare and stoichiometric. A learned potential (PET-OMat) chose its cut and starting positions, from which r²SCAN relaxed it. A reconstruction may have been missed, and no other thickness was tried.", "The values leave out spin–orbit coupling."], "caution": "Some of these results are doubtful; see the notes after them.", "values": {"surface_energy_J_per_m2": 1.34, "work_function_eV": 5.41, "tensile_surface_stress_averaged_over_directions_N_per_m": 1.4, "outer_atoms_move_out_from_slab_middle_A": {"Au": -0.61}}, "structure": {"cell": {"a": 13.022, "b": 3.833, "c": 5.607, "beta": 113.69}, "sites": [["Au", "4a", 0, 0, 0], ["Au", "4c", 0.25, 0.25, 0], ["O", "8f", 0.1661, 0.0949, 0.627]], "relaxed_in": "r²SCAN", "starting_structure": "a calculated one from the Open Quantum Materials Database", "slab": {"atoms": 48, "thickness_A": 17.9, "surface_cell": {"a": 5.61, "b": 7.67, "gamma": 90.0}}}, "ground_state": {"method": "r²SCAN", "program": "dft", "energy_above_hull_meV_per_atom": 4, "magnetic_order": "none"}, "notes_on_the_results": {"notes": ["Relaxing forms new Au–O bonds of 2.15 Å in place of severed ones.", "It moves Au atoms by up to 2.3 Å, so the values are of a face that has rearranged, and may no longer end as it was cut.", "The remaining notes are on the crystal's structure and ground state.", "The ground state's bands, in r²SCAN, touch or overlap only slightly, and that functional can close a real gap."]}, "run_times": {"this_property": ["The learned potential PET-OMat, first guess at the structure, which DFT may not use (8 atoms): 9 s on 4 vCPUs (AMD EPYC).", "The learned potential PET-OMat, screening and relaxations of candidate slabs, 4 runs (at most 112 atoms): from 68 s (1 face) to 6.5 min (12 faces) on 16 vCPUs, summing to 12 min.", "r²SCAN relaxation in a fixed cell, 3 runs (cell with vacuum): from 87 s (48 atoms, 35 k-points, 6 steps) to 2.4 min (48 atoms, 30 k-points, 7 steps) on 16 vCPUs (AMD EPYC), summing to 5.5 min.", "r²SCAN single point, 6 runs: from 17 s (8 atoms, 1,344 k-points) to 2.1 min (48 atoms, 64 k-points, cell with vacuum) on 16 vCPUs, summing to 6.9 min.", "Together these used 6.5 vCPU-hours.", "These runs were for 3 cuts of its faces together."]}}